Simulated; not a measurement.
{"formula": "Al2O3", "space_group": "C2/m", "property": "orbital make-up of the electronic states", "method": {"name": "r²SCAN, with Löwdin's projections of the states", "program": "our DFT code", "known_error": "In our tests on 61 crystals, our DFT code and VASP agreed within 0.05 eV on a centre and 1 point on a share nine times in ten, but another choice of orbitals often changes a share by 10 to 60% of itself, and typically moves a centre by 0.1 eV, or by 0.3 for an early metal's d and 0.7 for a metal's p."}, "notes": ["Our DFT code projects the states on free atoms' orbitals, made orthogonal by Löwdin's method, and our own script averages over energy, so counts and shares are approximate.", "A shell's centre is the mean energy of the middle 80% of its filled states, over all its element's atoms, and its marks are the means around their 10% and 90% points. Its count includes its share of the bonds, so a formally empty shell has one too.", "What a shell has below the lowest energy that is counted, as in the 2s bands of N, O and F, is left out, so its count can be short.", "Energies are from the valence-band top, and states are counted down to −12 eV. A shell may have gaps between its marks, so its centre is a mean and needn't be a level. Weight in a distant band can pull a mark far out, and the centre too.", "The shares of the highest filled and the lowest empty state are means over any states that are degenerate with them. Those within 0.3 eV can differ, since a flatter band nearby can outweigh that state.", "The remaining notes are on the crystal's structure and ground state.", "A real form can lie above another if it is made at high pressure or temperature. DFT can also misrank two forms, as r²SCAN puts rutile above anatase, and hcp Co above bcc.", "The gap in r²SCAN is typically 20 to 30% too narrow, by our tests."], "caution": "Some of these results are doubtful; see the notes after them.", "structure": {"cell": {"a": 11.807, "b": 2.909, "c": 5.62, "beta": 104.06}, "sites": [["Al", "4i", 0.0904, 0, 0.2957], ["Al", "4i", 0.342, 0, 0.1828], ["O", "4i", 0.1606, 0, 0.6089], ["O", "4i", 0.1734, 0, 0.067], ["O", "4i", 0.4951, 0, 0.7572]], "relaxed_in": "r²SCAN", "starting_structure": "a measured one from the Crystallography Open Database"}, "values": {"filled_shells": {"Al 3p": {"electrons_per_atom": 0.7, "centre_eV": -3.98, "lower_mark_eV": -5.8, "upper_mark_eV": -2.0}, "O 2p": {"electrons_per_atom": 5.2, "centre_eV": -2.91, "lower_mark_eV": -5.7, "upper_mark_eV": -0.8}}, "shares_within_0.3_eV_of_the_valence_band_top_percent": {"O 2p": 97, "Al 3p": 1, "the rest": 1}, "shares_within_0.3_eV_of_the_conduction_band_bottom_percent": {"Al 3p": 7, "O 2p": 3, "the rest": 90}, "shares_of_the_highest_filled_state_percent": {"O 2p": 97, "Al 3p": 2, "the rest": 1}, "shares_of_the_lowest_empty_state_percent": {"Al 3p": 2, "O 2p": 1, "the rest": 97}}, "ground_state": {"method": "r²SCAN", "program": "our DFT code", "energy_above_hull_meV_per_atom": 20, "magnetic_order": "none"}, "notes_on_the_results": {"notes": ["The rest of the states lies in shells that aren't named, such as most elements' outer s, or in no orbital, as between the atoms. At the conduction-band bottom it is so large that the named shells are a poor description.", "The remaining notes are on the crystal's structure and ground state.", "The crystal lies 20 meV per atom above another structure of this formula, a measured one (COD 2300448) in space group R-3c."]}, "run_times": {"this_property": ["Our DFT code, r²SCAN single point with density of states (10 atoms, 405 k-points, 4,000-point k-mesh for the density of states): 21 s on 16 vCPUs (AMD EPYC)."]}}